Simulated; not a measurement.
{"formula": "Ba3In2P4", "space_group": "C2/c", "property": "point defect", "of": {"defect": "P on In's site"}, "method": {"name": "r²SCAN+rVV10 supercell at one k-point, searched from several starting structures in PBEsol, corrected for its size, and set against HSE06's band edges", "program": "VASP 6.6.1, with our DFT code for the band edges and the permittivity, and pydefect 0.10.1 for the correction"}, "notes": ["Charges from +2 to −2 were calculated, in a supercell of 54 atoms whose images lie 10.9 Å apart. There, at one mean-value k-point, away from Γ, VASP relaxed 19 defect structures with PBEsol, and then, with r²SCAN+rVV10, the best at each charge that the defect held. A relaxation stops, often at its first step in the second functional, once it is predicted to gain under 4 meV more in the first or 8 meV in the second, and that gain is counted. One that runs out of steps may have up to 50 meV left. The size correction (after Kumagai and Oba) uses a static permittivity of 16 to 21 by axis.", "Only the nearest neighbours are listed, so longer bonds may be left out.", "The remaining notes are on the crystal's structure and ground state.", "The gap in r²SCAN+rVV10 is typically 20 to 30% too narrow, by our tests."], "caution": "The crystal's structure or ground state is in some doubt; see the notes after the results.", "structure": {"cell": {"a": 14.012, "b": 10.871, "c": 7.07, "beta": 90.14}, "sites": [["Ba", "4e", 0, 0.0989, 0.25], ["Ba", "8f", 0.1225, 0.3705, 0.5438], ["In", "8f", 0.2037, 0.1224, 0.9158], ["P", "8f", 0.1162, 0.3253, 0.027], ["P", "8f", 0.1581, 0.0854, 0.568]], "relaxed_in": "r²SCAN+rVV10", "starting_structure": "a calculated one from the Materials Project"}, "values": {"host_band_gap_eV": 1.82, "stable_charges": [2, 0, -2], "transition_levels": [{"charges": "+2/0", "above_valence_band_eV": 0.53, "below_conduction_band_eV": 1.29}, {"charges": "0/-2", "above_valence_band_eV": 1.37, "below_conduction_band_eV": 0.45}], "formation_energy_with_fermi_level_at_valence_band_top_eV": {"+2": 0.01, "+1": 0.68, "0": 1.08, "-1": 2.63, "-2": 3.83}, "formation_energy_with_fermi_level_in_mid_gap_eV": 1.08, "growth_for_these_energies": {"favours_the_defect": "most", "chemical_potentials_from_elements_at_0_K_eV": {"P": -0.35, "In": -0.4}, "in_equilibrium_with": ["solid BaP₂ from the Materials Project"]}, "opposite_growth": {"chemical_potentials_from_elements_at_0_K_eV": {"P": -0.75, "In": -0.2}, "in_equilibrium_with": ["solid BaInP from Alexandria"], "adds_to_formation_energy_eV": 0.59}, "capture_of_a_carrier": {"charge_before": 2, "captures": "electron", "zero_phonon_line_eV": 1.16, "relaxation_energy_eV": 0.51, "mean_phonon_energy_meV": 20, "huang_rhys_factor": 25.8, "classical_barrier_to_nonradiative_capture_eV": 0.2, "emission_peak_if_radiative_eV": 0.65, "emission_width_at_300_K_eV": 0.39}}, "ground_state": {"method": "r²SCAN+rVV10", "program": "our DFT code", "energy_above_hull_meV_per_atom": 0, "magnetic_order": "none"}, "notes_on_the_results": {"notes": ["Aligned by the mean electrostatic potential, HSE06's valence-band top lies 0.22 eV below r²SCAN+rVV10's, and its conduction-band bottom 0.18 eV above r²SCAN+rVV10's, whose gap is 1.42 eV with the supercell's settings. Unless it is said below, a deep level stays put while those edges move, so its depth changes by that edge's shift.", "The level (+2/0) takes more than one electron at once (negative U), and there the charge +1 lies 0.13 eV higher. The level (0/−2) takes more than one electron at once (negative U), and there the charge −1 lies 0.18 eV higher.", "At a charge of +2, it has 4 P at 2.22 Å, where In had 4 P at 2.57 to 2.64 Å. At a charge of 0, it has 3 P at 2.20 to 2.24 Å, where In had 4 P at 2.57 to 2.64 Å (of which 1 P is now 3.49 Å away), and lies 0.3 Å off the site. At a charge of −2, it has 2 P at 2.19 to 2.22 Å, where In had 4 P at 2.57 to 2.64 Å (of which 2 P are now 3.32 to 3.73 Å away), and lies 0.6 Å off the site.", "At a charge of +2 the defect can capture an electron from the conduction-band bottom, which frees 1.16 eV. The atoms then move, by 8.8 amu^½ Å in mass-weighted distance, and give 0.51 eV to phonons, so the emission peaks at 0.65 eV. Of that relaxation, 0.10 eV is the correction for the cell's size, mostly for the ions' polarisation beyond it. The motion and its forces are only those within the cell. By the forces that set off that motion, the phonons' mean energy is 20 meV, and so the Huang–Rhys factor is 26. That makes the band 0.24 eV wide at half its height in the cold, and 0.39 eV at 300 K. The two states' parabolas cross 0.20 eV up, which is the classical barrier to capture without light. Any error in HSE06's gap passes into these energies. This capture is at the level (+2/+1), 0.66 eV above the valence-band top and 1.16 eV below the conduction-band bottom. That isn't among the levels above, since the state at a charge of +1 misses being stable by 0.13 eV where it comes nearest. In that state, with one unpaired electron and 51% of the atoms' spin on two P, it has 3 P at 2.17 to 2.20 Å, where In had 4 P at 2.57 to 2.64 Å (of which 1 P is now 3.30 Å away), and lies 0.3 Å off the site. Stiff modes rule the phonons' mean energy, so the Huang–Rhys factor is a lower bound. In our tests in GaN, this method's emission peaks were 0.15 to 0.9 eV too low.", "The remaining notes are on the crystal's structure and ground state.", "Learned potentials relaxed some other structures of this formula and put them higher, and DFT didn't calculate them, so one may still be lower."], "on_the_method": {"known_error": "This sort of defect wasn't checked systematically, but donors' levels deeper than 0.1 eV were 0.4 eV from measured ones on average, and anion vacancies' 0.6 eV; formation energies were 0.5 eV off for Schottky and Frenkel pairs, nearly all in halides, and a like calculation of neutral oxygen vacancies was 0.8 eV off."}}, "run_times": {"this_property": ["Our DFT code, r²SCAN single point (18 atoms, 24 k-points): 9 s on 4 vCPUs (AMD EPYC).", "Our DFT code, r²SCAN single point (18 atoms, 90 k-points): 9 s on 16 vCPUs (AMD EPYC).", "Our DFT code, r²SCAN single point with band energies, 3 runs (18 atoms, 24 k-points): from 9 s (bands at 15 k-points) to 17 s (bands at 58 k-points) on 16 vCPUs (AMD EPYC), summing to 36 s.", "Our DFT code, HSE06 single point with band energies (18 atoms, 30 k-points, bands at 3 k-points): 4.6 min on 32 vCPUs (AMD EPYC).", "Our DFT code, r²SCAN single point with band energies (18 atoms, 36 k-points, bands at 4 k-points): 23 s on 4 vCPUs (AMD EPYC).", "Our DFT code, r²SCAN DFPT Γ-point phonons, permittivity and Born charges with their ground state (18 atoms, 30 k-points, further k-points of its own for the field's response): 2.4 min on 16 vCPUs (AMD EPYC).", "pydefect, finite-size charge corrections, 20 runs: 2 to 3 s each on 4 vCPUs, summing to 47 s.", "Its runs, timed or not, include those on the perfect crystal, and any on an element, but not those behind its hull of competing phases."]}}